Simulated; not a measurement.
{"formula": "La2SeS", "space_group": "Pmmn", "property": "orbital make-up of the electronic states", "method": {"name": "r²SCAN+rVV10, with Löwdin's projections of the states", "program": "our DFT code", "known_error": "In our tests on 61 crystals, our DFT code and VASP agreed within 0.05 eV on a centre and 1 point on a share nine times in ten, but another choice of orbitals often changes a share by 10 to 60% of itself, and typically moves a centre by 0.1 eV, or by 0.3 for an early metal's d and 0.7 for a metal's p."}, "notes": ["Our DFT code projects the states on free atoms' orbitals, made orthogonal by Löwdin's method, and our own script averages over energy, so counts and shares are approximate.", "A shell's centre is the mean energy of the middle 80% of its filled states, over all its element's atoms, and its marks are the means around their 10% and 90% points. Its count includes its share of the bonds, so a formally empty shell has one too.", "Energies are from the Fermi level, and states are counted down to −12 eV, or −17 for La 5d, Se 4p and S 3p. A shell may have gaps between its marks, so its centre is a mean and needn't be a level. Weight in a distant band can pull a mark far out, and the centre too.", "Densities of states are of both spins, and are converged to about 5%, except beside narrow peaks and in dips. Those at the Fermi level are averaged over about 0.1 eV, so beside a steep edge they take in its tail.", "The rest of the states lies in shells that aren't named, such as most elements' outer s, or in no orbital, as between the atoms. Most metals' empty p shells aren't projected on, so their neighbours' counts and shares take in part of that weight.", "The d shell of La is wide enough to take in part of the neighbours' states, so its weight in the filled states and at the Fermi level can be too high.", "The f shell of La is empty in the free atom, so its count is mixed in from other states, and its weight in the filled states and at the Fermi level depends much on the projection.", "These states are calculated without spin–orbit coupling, which would split Se 4p."], "structure": {"origin_choice": 2, "cell": {"a": 4.211, "b": 5.979, "c": 8.473}, "sites": [["La", "2a", 0.25, 0.25, 0.1149], ["La", "2a", 0.25, 0.25, 0.6366], ["Se", "2b", 0.25, 0.75, 0.6244], ["S", "2b", 0.25, 0.75, 0.1242]], "relaxed_in": "r²SCAN+rVV10", "starting_structure": "a calculated one from the Alexandria database"}, "values": {"filled_shells": {"La 5d": {"electrons_per_atom": 2.1, "centre_eV": null, "lower_mark_eV": null, "upper_mark_eV": -0.3}, "La 4f": {"electrons_per_atom": 0.2, "centre_eV": -2.33, "lower_mark_eV": -4.8, "upper_mark_eV": -0.1}, "Se 4p": {"electrons_per_atom": 4.4, "centre_eV": -4.4, "lower_mark_eV": -5.3, "upper_mark_eV": -3.8}, "S 3p": {"electrons_per_atom": 4.5, "centre_eV": -4.68, "lower_mark_eV": -5.4, "upper_mark_eV": -4.0}}, "states_at_the_fermi_level_per_eV_per_atom": 0.59, "mean_states_per_eV_per_atom_in_ranges_from_the_fermi_level": {"−1.5 to 0 eV": 0.32, "−0.3 to 0 eV": 0.54, "0 to 0.3 eV": 0.59, "0 to 1.5 eV": 1.01}, "shares_at_the_fermi_level_percent": {"La 5d": 71, "La 4f": 18, "Se 4p": 3, "S 3p": 3, "the rest": 6}, "states_at_the_fermi_level_per_eV_per_atom_of_its_element": {"La 5d": 0.83, "La 4f": 0.21, "Se 4p": 0.067, "S 3p": 0.063}}, "ground_state": {"method": "r²SCAN+rVV10", "program": "our DFT code", "energy_above_hull_meV_per_atom": 9, "magnetic_order": "none"}, "notes_on_the_results": {"notes": ["Part of La 5d lies far down, among the s bands, which pull its lower mark down to −9.4 eV, and can pull its centre too, which comes out at −3.34 eV, so neither is given as a value.", "Within 1.5 eV of the Fermi level the density of states, per eV and atom and averaged over about 0.1 eV, is highest (3.70) at the upper end of that range. Within 1.5 eV of the Fermi level it is lowest (0.12) at the lower end of that range.", "The remaining notes are on the crystal's structure and ground state.", "The crystal lies 9 meV per atom above another structure of this formula, one from Alexandria in space group R-3m."]}, "run_times": {"this_property": ["Our DFT code, r²SCAN+rVV10 single point with density of states (8 atoms, 270 k-points, 1,408-point k-mesh for the density of states): 29 s on 16 vCPUs (AMD EPYC)."]}}